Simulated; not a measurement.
{"material": "Hf₂Pd on AlN(10-10)", "family": "contacts to nitride semiconductors", "design": {"semiconductor": "AlN", "face": "(10-10)", "contact": "Hf2Pd"}, "name": "Hf₂Pd on AlN(10-10)", "semiconductor": "AlN", "semiconductor_face": "(10-10)", "contact": "Hf2Pd", "contact_structure": "relaxed from COD 1522586", "contact_space_group": "I4/mmm", "spin": "none, so any magnetic order is left out", "terminating_element": null, "segregated_element": null, "method": "Periodic cells of alternating semiconductor and contact, each with two interfaces and its own orientation of the contact, which takes the strain. The learned potential PET-MAD chose each cell's endings and arrangement. Our DFT code then relaxed all but the semiconductor's middle in r²SCAN (PAW, 480 eV). A barrier joins r²SCAN's Fermi level to the bulk's HSE06 band edges through the electrostatic potential in that middle, with spin–orbit coupling in the valence edge. It and the interface energy are means of the cell's two interfaces. The interface energy is against the bulk semiconductor and the strained contact, whose strain energy is the learned potential's, at the chemical potentials given, which are in the middle of any range that is left free, and against the pure element for any added atoms. That with no reservoir has each cell at the potentials that favour it least, of those that the two crystals allow. A relaxation has settled once its forces are under 0.12 eV/Å and the next step promises under 0.03 eV, or once they are under 0.35 eV/Å and two steps have gained under 0.03 eV.", "check_against_measurements": {"summary": "This method failed its comparison with measurements on such contacts. Against published electron barriers of 13 contacts on GaN and AlN, it was 1.16 eV off (root mean square), though studies of n-type and p-type layers differ by more than that among themselves. Within one study, the difference between two contacts was 1.00 eV off, which is worse than the 0.42 eV of predicting none. AlGaN₂, BN, most compounds and interface energies are unchecked. That comparison came before the search was made to favour stoichiometric faces, and a rerun of most of its cases was still worse than predicting none. The calculated gaps of GaN and AlN are 3.15 and 5.61 eV, against a measured 3.43 (Liu et al., MRS Proceedings) and 6.02 (Physical Review B 82, 075208, 2010). So these values are this method's, and aren't known to be a real contact's.", "properties": {}}, "notes": ["with one cell, the barrier is that of the arrangement found, and another search could give a different one", "every interface is clean and at 0 K; the search lets the outer 3 to 4 Å of each crystal mix, which for a reactive metal can take up most or all of the contact, as that may be only 11 Å thick", "the search is short and can miss the lowest arrangement, and the barriers have no image lowering or band bending", "the k-mesh is shifted to leave out the zone's centre, so states at a band's very edge aren't sampled; a negative barrier means that the Fermi level lies in the band, and its size is rough", "VASP supplied the band edges' small steps from the k-mesh to the true extrema, and the spin–orbit shift", "in choosing the cells, any more or less N than a stoichiometric face has was priced at whichever end of the semiconductor's range of chemical potentials favours it least"], "electron_barrier_eV": 2.66, "hole_barrier_eV": 2.95, "hse06_band_gap_eV": 5.61, "interface_energy_J_per_m2": 1.35, "interface_energy_with_no_reservoir_J_per_m2": 1.55, "values_are": "means over the cells", "cells_without_a_result": 0, "barrier_standard_error_eV": 0.27, "barrier_standard_error_is": "from the 0.27 eV by which such a contact's cells usually scatter", "chemical_potentials_against_the_elements_eV": {"Al": -1.63, "N": -1.63, "Hf": -0.39, "Pd": -0.78}, "cells": [{"contact_face": "(001)", "contact_strains_percent": [1.4, -5.0], "area_angstrom2": 61.8, "formula": "Al80Hf34N80Pd19", "electron_barrier_eV": 2.66, "hole_barrier_eV": 2.95, "interface_energy_J_per_m2": 1.35, "k_mesh": [4, 4, 1], "largest_force_eV_per_angstrom": 0.094, "relaxation_settled": true, "thickest_mixed_layer_angstrom": 0.0, "contact_atoms": 53, "contact_atoms_over_3.6_angstrom_from_the_semiconductors": 31, "structure_from_the_learned_potential": {"lattice_angstrom": [[6.212, 0.0, 0.0], [0.0, 9.947, 0.0], [-1.562, 2.236, 43.765]], "species": ["Pd", "Pd", "Pd", "Pd", "Pd", "Pd", "Hf", "Hf", "Hf", "Hf", "Hf", "Hf", "N", "N", "Al", "Al", "N", "N", "Al", "Al", "Al", "Al", "N", "N", "Al", "Al", "N", "N", "N", "N", "Al", "Al", "N", "N", "Al", "Al", "Al", "Al", "N", "N", "Al", "Al", "N", "N", "N", "N", "Al", "Al", "N", "N", "Al", "Al", "Al", "N", "Al", "N", "Al", "N", "Al", "N", "Al", "N", "Al", "N", "Al", "N", "Al", "N", "Al", "N", "Al", "N", "Al", "N", "Al", "N", "Al", "N", "Al", "N", "Al", "N", "Al", "N", "Al", "N", "Al", "N", "Al", "N", "Al", "N", "Al", "N", "Al", "N", "Al", "N", "Al", "N", "Al", "N", "Al", "N", "Al", "N", "Al", "N", "Al", "N", "Al", "N", "Al", "N", "Al", "N", "Al", "N", "Al", "N", "Al", "N", "Al", "N", "Al", "N", "Al", "N", "Al", "N", "Al", "N", "Al", "Al", "Al", "Al", "N", "N", "N", "N", "N", "N", "Al", "Al", "Al", "Al", "N", "N", "Al", "Al", "N", "N", "Al", "Al", "N", "N", "Al", "N", "Al", "N", "Al", "Al", "N", "N", "N", "N", "Al", "Al", "N", "N", "Al", "Al", "Hf", "Hf", "Hf", "Hf", "Pd", "Pd", "Pd", "Pd", "Pd", "Pd", "Pd", "Hf", "Hf", "Hf", "Hf", "Hf", "Hf", "Hf", "Hf", "Hf", "Hf", "Hf", "Hf", "Pd", "Pd", "Pd", "Pd", "Pd", "Pd", "Hf", "Hf", "Hf", "Hf", "Hf", "Hf", "Hf", "Hf", "Hf", "Hf", "Hf", "Hf"], "cartesian_positions_angstrom": [[0.003, 9.898, -16.555], [3.109, 9.899, -16.55], [3.11, 6.044, -16.507], [0.004, 6.044, -16.508], [0.003, 3.038, -16.168], [3.109, 3.038, -16.167], [4.666, 7.987, -15.293], [1.56, 7.987, -15.293], [1.551, 1.252, -14.421], [4.657, 1.252, -14.421], [4.659, 4.824, -14.384], [1.553, 4.824, -14.384], [3.104, 0.959, -13.075], [-0.001, 0.958, -13.075], [0.002, 7.131, -13.052], [3.108, 7.131, -13.052], [3.105, 5.116, -12.953], [-0.001, 5.116, -12.953], [3.107, 2.954, -12.837], [0.001, 2.954, -12.837], [3.104, 9.994, -11.373], [-0.002, 9.994, -11.373], [-0.001, 8.035, -11.367], [3.105, 8.035, -11.368], [3.105, 4.96, -11.056], [-0.001, 4.96, -11.056], [6.21, 3.102, -10.993], [3.104, 3.102, -10.993], [1.551, 0.552, -10.401], [4.657, 0.552, -10.401], [4.658, 7.514, -10.372], [1.552, 7.514, -10.372], [1.552, 5.618, -10.281], [4.657, 5.618, -10.281], [4.657, 2.445, -10.218], [1.551, 2.445, -10.218], [1.552, 9.946, -8.556], [4.658, 9.946, -8.556], [1.552, 8.062, -8.574], [4.658, 8.062, -8.574], [1.552, 4.987, -8.472], [4.658, 4.987, -8.472], [4.658, 3.082, -8.462], [1.552, 3.082, -8.462], [-0.001, 0.59, -7.655], [3.104, 0.59, -7.655], [3.106, 7.48, -7.642], [-0.0, 7.48, -7.642], [-0.001, 5.582, -7.611], [3.105, 5.582, -7.611], [-0.001, 2.49, -7.585], [3.105, 2.49, -7.585], [3.106, 0.011, -5.835], [3.106, 8.061, -5.85], [3.106, 4.989, -5.813], [3.106, 3.089, -5.817], [6.212, 0.011, -5.835], [6.212, 8.061, -5.85], [6.212, 4.989, -5.813], [6.212, 3.089, -5.817], [1.553, 7.475, -4.931], [1.553, 5.576, -4.931], [1.553, 2.501, -4.931], [1.553, 0.602, -4.931], [4.659, 7.475, -4.931], [4.659, 5.576, -4.931], [4.659, 2.501, -4.931], [4.659, 0.602, -4.931], [4.659, 0.014, -3.138], [4.659, 8.062, -3.138], [4.659, 4.988, -3.138], [4.659, 3.089, -3.138], [1.553, 0.014, -3.138], [1.553, 8.062, -3.138], [1.553, 4.988, -3.138], [1.553, 3.089, -3.138], [3.106, 7.475, -2.242], [3.106, 5.576, -2.242], [3.106, 2.501, -2.242], [3.106, 0.602, -2.242], [6.212, 7.475, -2.242], [6.212, 5.576, -2.242], [6.212, 2.501, -2.242], [6.212, 0.602, -2.242], [6.212, 0.014, -0.448], [6.212, 8.062, -0.448], [6.212, 4.988, -0.448], [6.212, 3.089, -0.448], [3.106, 0.014, -0.448], [3.106, 8.062, -0.448], [3.106, 4.988, -0.448], [3.106, 3.089, -0.448], [4.659, 7.475, 0.448], [4.659, 5.576, 0.448], [4.659, 2.501, 0.448], [4.659, 0.602, 0.448], [1.553, 7.475, 0.448], [1.553, 5.576, 0.448], [1.553, 2.501, 0.448], [1.553, 0.602, 0.448], [1.553, 0.014, 2.242], [1.553, 8.062, 2.242], [1.553, 4.988, 2.242], [1.553, 3.089, 2.242], [4.659, 0.014, 2.242], [4.659, 8.062, 2.242], [4.659, 4.988, 2.242], [4.659, 3.089, 2.242], [6.212, 7.475, 3.138], [6.212, 5.576, 3.138], [6.212, 2.501, 3.138], [6.212, 0.602, 3.138], [3.106, 7.475, 3.138], [3.106, 5.576, 3.138], [3.106, 2.501, 3.138], [3.106, 0.602, 3.138], [3.106, 0.014, 4.931], [3.106, 8.062, 4.931], [3.106, 4.988, 4.931], [3.106, 3.089, 4.931], [6.212, 0.014, 4.931], [6.212, 8.062, 4.931], [6.212, 4.988, 4.931], [6.212, 3.089, 4.931], [1.553, 7.476, 5.819], [1.553, 5.577, 5.832], [1.553, 2.501, 5.825], [1.553, 0.603, 5.842], [4.659, 7.476, 5.818], [4.658, 5.577, 5.831], [4.659, 2.501, 5.824], [4.658, 0.603, 5.841], [4.66, 4.984, 7.609], [1.554, 4.984, 7.61], [4.66, 9.962, 7.625], [1.554, 9.962, 7.627], [4.66, 8.064, 7.62], [1.554, 8.064, 7.621], [4.66, 3.086, 7.632], [1.554, 3.085, 7.633], [6.212, 5.571, 8.517], [3.107, 5.571, 8.517], [6.212, 7.471, 8.491], [3.108, 7.471, 8.491], [3.108, 2.494, 8.513], [6.212, 2.494, 8.513], [6.211, 0.6, 8.552], [3.108, 0.6, 8.552], [0.0, 4.968, 10.29], [3.108, 4.968, 10.289], [0.001, 8.071, 10.298], [3.11, 8.071, 10.298], [3.112, 9.962, 10.333], [6.212, 9.962, 10.332], [3.11, 3.07, 10.332], [6.212, 3.071, 10.332], [1.556, 7.459, 11.142], [1.554, 5.579, 11.162], [4.662, 7.466, 11.151], [4.659, 5.584, 11.168], [1.555, 2.502, 11.218], [4.661, 2.504, 11.225], [1.555, 0.598, 11.27], [4.661, 0.6, 11.29], [1.556, 7.971, 12.945], [4.664, 7.993, 12.958], [1.556, 5.147, 13.0], [4.66, 5.153, 13.005], [1.553, 3.19, 12.98], [4.659, 3.201, 12.997], [1.559, 9.915, 13.047], [4.668, 9.941, 13.091], [0.006, 7.5, 14.257], [3.11, 7.502, 14.256], [0.001, 3.047, 14.328], [3.104, 3.043, 14.328], [3.056, 0.424, 14.934], [0.066, 0.43, 14.938], [4.658, 5.371, 15.687], [1.554, 5.325, 15.7], [4.658, 8.448, 16.429], [1.552, 8.423, 16.425], [4.657, 2.146, 16.444], [0.048, 3.71, 17.846], [0.023, 0.365, 17.815], [-0.0, 6.754, 17.854], [3.059, 3.711, 17.846], [3.08, 0.366, 17.812], [3.102, 6.755, 17.854], [4.656, 5.232, 20.013], [4.658, 1.968, 19.869], [4.656, 8.609, 19.826], [1.55, 5.237, 20.039], [1.552, 1.958, 19.914], [1.55, 8.6, 19.84], [3.104, 7.066, 21.61], [3.118, 3.469, 21.733], [3.118, 0.275, 21.647], [-0.009, 7.067, 21.612], [-0.019, 3.468, 21.731], [-0.02, 0.276, 21.647], [4.654, 5.273, 23.342], [4.655, 1.913, 23.476], [4.654, 8.562, 23.438], [1.548, 5.271, 23.343], [1.549, 1.914, 23.468], [1.549, 8.564, 23.434], [3.099, 6.806, 25.498], [3.1, 3.714, 25.496], [3.098, 0.247, 25.473], [-0.005, 6.807, 25.498], [-0.004, 3.715, 25.497], [-0.005, 0.247, 25.473]]}, "structure_relaxed_in_r2scan": {"lattice_angstrom": [[6.212, 0.0, 0.0], [0.0, 9.947, 0.0], [-1.555, 2.311, 43.96]], "species": ["Pd", "Pd", "Pd", "Pd", "Pd", "Pd", "Hf", "Hf", "Hf", "Hf", "Hf", "Hf", "N", "N", "Al", "Al", "N", "N", "Al", "Al", "Al", "Al", "N", "N", "Al", "Al", "N", "N", "N", "N", "Al", "Al", "N", "N", "Al", "Al", "Al", "Al", "N", "N", "Al", "Al", "N", "N", "N", "N", "Al", "Al", "N", "N", "Al", "Al", "Al", "N", "Al", "N", "Al", "N", "Al", "N", "Al", "N", "Al", "N", "Al", "N", "Al", "N", "Al", "N", "Al", "N", "Al", "N", "Al", "N", "Al", "N", "Al", "N", "Al", "N", "Al", "N", "Al", "N", "Al", "N", "Al", "N", "Al", "N", "Al", "N", "Al", "N", "Al", "N", "Al", "N", "Al", "N", "Al", "N", "Al", "N", "Al", "N", "Al", "N", "Al", "N", "Al", "N", "Al", "N", "Al", "N", "Al", "N", "Al", "N", "Al", "N", "Al", "N", "Al", "N", "Al", "N", "Al", "N", "Al", "Al", "Al", "Al", "N", "N", "N", "N", "N", "N", "Al", "Al", "Al", "Al", "N", "N", "Al", "Al", "N", "N", "Al", "Al", "N", "N", "Al", "N", "Al", "N", "Al", "Al", "N", "N", "N", "N", "Al", "Al", "N", "N", "Al", "Al", "Hf", "Hf", "Hf", "Hf", "Pd", "Pd", "Pd", "Pd", "Pd", "Pd", "Pd", "Hf", "Hf", "Hf", "Hf", "Hf", "Hf", "Hf", "Hf", "Hf", "Hf", "Hf", "Hf", "Pd", "Pd", "Pd", "Pd", "Pd", "Pd", "Hf", "Hf", "Hf", "Hf", "Hf", "Hf", "Hf", "Hf", "Hf", "Hf", "Hf", "Hf"], "cartesian_positions_angstrom": [[0.001, 9.929, -16.482], [3.106, 9.932, -16.478], [3.106, 5.905, -16.483], [0.001, 5.908, -16.483], [-0.0, 2.978, -16.174], [3.106, 2.979, -16.177], [4.661, 7.899, -15.462], [1.552, 7.899, -15.462], [1.553, 1.242, -14.418], [4.658, 1.242, -14.418], [4.659, 4.804, -14.343], [1.553, 4.804, -14.343], [3.106, 0.964, -13.044], [-0.0, 0.962, -13.044], [0.001, 7.226, -13.138], [3.106, 7.228, -13.14], [3.106, 5.174, -12.948], [0.0, 5.175, -12.948], [3.106, 2.922, -12.824], [-0.0, 2.921, -12.824], [3.106, 9.995, -11.368], [-0.0, 9.995, -11.367], [0.0, 8.049, -11.367], [3.106, 8.05, -11.367], [3.106, 4.987, -11.077], [0.0, 4.987, -11.077], [6.212, 3.127, -10.99], [3.106, 3.128, -10.989], [1.553, 0.566, -10.378], [4.659, 0.566, -10.378], [4.659, 7.523, -10.396], [1.553, 7.523, -10.396], [1.553, 5.632, -10.273], [4.659, 5.632, -10.273], [4.659, 2.46, -10.227], [1.553, 2.46, -10.227], [1.553, 9.953, -8.564], [4.659, 9.953, -8.564], [1.553, 8.067, -8.57], [4.659, 8.067, -8.57], [1.553, 4.994, -8.49], [4.659, 4.994, -8.49], [4.659, 3.088, -8.455], [1.553, 3.088, -8.455], [0.0, 0.595, -7.646], [3.106, 0.596, -7.646], [3.106, 7.484, -7.653], [0.0, 7.484, -7.653], [0.0, 5.586, -7.609], [3.106, 5.586, -7.609], [0.0, 2.495, -7.59], [3.106, 2.495, -7.59], [3.106, 0.012, -5.842], [3.106, 8.062, -5.844], [3.106, 4.99, -5.822], [3.106, 3.092, -5.809], [6.212, 0.012, -5.842], [6.212, 8.062, -5.844], [6.212, 4.99, -5.822], [6.212, 3.092, -5.809], [1.553, 7.475, -4.931], [1.553, 5.576, -4.931], [1.553, 2.501, -4.931], [1.553, 0.602, -4.931], [4.659, 7.475, -4.931], [4.659, 5.576, -4.931], [4.659, 2.501, -4.931], [4.659, 0.602, -4.931], [4.659, 0.014, -3.138], [4.659, 8.062, -3.138], [4.659, 4.988, -3.138], [4.659, 3.089, -3.138], [1.553, 0.014, -3.138], [1.553, 8.062, -3.138], [1.553, 4.988, -3.138], [1.553, 3.089, -3.138], [3.106, 7.475, -2.242], [3.106, 5.576, -2.242], [3.106, 2.501, -2.242], [3.106, 0.602, -2.242], [6.212, 7.475, -2.242], [6.212, 5.576, -2.242], [6.212, 2.501, -2.242], [6.212, 0.602, -2.242], [6.212, 0.014, -0.448], [6.212, 8.062, -0.448], [6.212, 4.988, -0.448], [6.212, 3.089, -0.448], [3.106, 0.014, -0.448], [3.106, 8.062, -0.448], [3.106, 4.988, -0.448], [3.106, 3.089, -0.448], [4.659, 7.475, 0.448], [4.659, 5.576, 0.448], [4.659, 2.501, 0.448], [4.659, 0.602, 0.448], [1.553, 7.475, 0.448], [1.553, 5.576, 0.448], [1.553, 2.501, 0.448], [1.553, 0.602, 0.448], [1.553, 0.014, 2.242], [1.553, 8.062, 2.242], [1.553, 4.988, 2.242], [1.553, 3.089, 2.242], [4.659, 0.014, 2.242], [4.659, 8.062, 2.242], [4.659, 4.988, 2.242], [4.659, 3.089, 2.242], [6.212, 7.475, 3.138], [6.212, 5.576, 3.138], [6.212, 2.501, 3.138], [6.212, 0.602, 3.138], [3.106, 7.475, 3.138], [3.106, 5.576, 3.138], [3.106, 2.501, 3.138], [3.106, 0.602, 3.138], [3.106, 0.014, 4.931], [3.106, 8.062, 4.931], [3.106, 4.988, 4.931], [3.106, 3.089, 4.931], [6.212, 0.014, 4.931], [6.212, 8.062, 4.931], [6.212, 4.988, 4.931], [6.212, 3.089, 4.931], [1.553, 7.474, 5.824], [1.553, 5.575, 5.822], [1.553, 2.499, 5.833], [1.553, 0.601, 5.834], [4.659, 7.474, 5.824], [4.659, 5.575, 5.822], [4.659, 2.499, 5.833], [4.659, 0.601, 5.834], [4.659, 4.982, 7.613], [1.553, 4.982, 7.614], [4.659, 9.96, 7.634], [1.553, 9.96, 7.635], [4.659, 8.062, 7.609], [1.553, 8.062, 7.61], [4.659, 3.083, 7.626], [1.553, 3.083, 7.627], [6.212, 5.57, 8.5], [3.106, 5.57, 8.5], [6.211, 7.472, 8.5], [3.106, 7.472, 8.5], [3.106, 2.494, 8.531], [6.211, 2.494, 8.531], [6.211, 0.6, 8.54], [3.107, 0.6, 8.54], [-0.001, 4.966, 10.293], [3.106, 4.966, 10.293], [-0.001, 8.077, 10.279], [3.107, 8.077, 10.279], [3.108, 9.967, 10.348], [6.21, 9.967, 10.348], [3.107, 3.069, 10.328], [6.211, 3.069, 10.328], [1.553, 7.459, 11.138], [1.553, 5.581, 11.137], [4.659, 7.467, 11.145], [4.659, 5.587, 11.14], [1.553, 2.495, 11.246], [4.659, 2.497, 11.249], [1.553, 0.595, 11.266], [4.659, 0.597, 11.277], [1.552, 7.957, 12.929], [4.658, 7.972, 12.94], [1.553, 5.172, 12.99], [4.659, 5.178, 12.99], [1.553, 3.215, 12.984], [4.659, 3.228, 12.99], [1.553, 9.904, 13.069], [4.658, 9.922, 13.097], [0.001, 7.431, 14.234], [3.104, 7.431, 14.234], [-0.002, 3.098, 14.345], [3.108, 3.098, 14.344], [3.062, 0.473, 14.934], [0.043, 0.473, 14.934], [4.658, 5.314, 15.743], [1.552, 5.269, 15.76], [4.658, 8.403, 16.38], [1.552, 8.397, 16.383], [4.658, 2.206, 16.453], [0.032, 3.739, 17.897], [0.01, 0.354, 17.802], [0.004, 6.822, 17.935], [3.071, 3.739, 17.897], [3.094, 0.354, 17.802], [3.1, 6.822, 17.935], [4.658, 5.272, 20.048], [4.658, 1.958, 19.864], [4.658, 8.654, 19.842], [1.552, 5.279, 20.078], [1.552, 1.959, 19.927], [1.552, 8.648, 19.857], [3.108, 7.069, 21.665], [3.111, 3.494, 21.736], [3.108, 0.323, 21.776], [-0.005, 7.069, 21.665], [-0.008, 3.494, 21.736], [-0.005, 0.323, 21.776], [4.657, 5.276, 23.511], [4.657, 1.961, 23.557], [4.657, 8.564, 23.526], [1.551, 5.277, 23.505], [1.551, 1.959, 23.552], [1.551, 8.565, 23.525], [3.104, 6.861, 25.628], [3.103, 3.691, 25.637], [3.104, 0.278, 25.525], [-0.002, 6.861, 25.628], [-0.001, 3.691, 25.637], [-0.001, 0.278, 25.525]]}}], "notes_on_the_results": {"notes": ["the search could add or remove atoms at the chemical potentials given, as if from a reservoir, and the interface energy includes what that gained; had the two crystals been their only source, with pure elements left over, the same cells would give 1.55 J/m², or less if those elements reacted in turn"]}, "run_times": ["structure search with the learned potential PET-MAD, 2 runs (177 to 213 atoms): 633 to 680 s each on 16 vCPUs (Intel Xeon).", "r²SCAN relaxation in our DFT code (213 atoms): 379 s on 16 vCPUs (AMD EPYC).", "r²SCAN single point in our DFT code (213 atoms): 2,248 s on 16 vCPUs (AMD EPYC)."]}